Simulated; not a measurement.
{"formula": "In2Te3", "space_group": "Imm2", "property": "lattice thermal conductivity", "of": {"temperature_K": 300}, "method": {"name": "the phonons' Boltzmann equation with three-phonon, four-phonon and isotope scattering, and wave-like tunnelling between branches, on forces from r²SCAN+rVV10", "program": "The DFT code, phono3py 4.13 and FourPhonon 1.3, with our own scripts for the force constants", "known_error": "In our test of r²SCAN near 300 K on 44 crystals that are bonded in three dimensions, it lay typically 13% above single crystals' measured values and 50% above polycrystals', and one in ten was off by a factor of 2."}, "notes": ["The conductivity is a mean over directions, for the perfect lattice as it is at 0 K, whether or not that survives to this temperature.", "The force constants were fitted to the forces in 218 randomly displaced supercells, with Born charges found by perturbation theory with r²SCAN.", "The strongest bonds set the cubic forces' share, which says little of a loosely held atom.", "The carriers' medians are weighted by the heat that each mode carries, and that of the free path needn't be the product of the other two. These medians follow whichever modes still carry the heat, so more scattering can raise them.", "The carriers' speed along a direction is only its part that way, and the figures that name no direction are of the mean.", "Branches are counted from the lowest at each wavevector.", "The phonons' mesh has 2,470 wavevectors, and a listed mode's share of the heat is that of all its equivalent wavevectors together. The modes nearest Γ also stand for the longer waves that the mesh misses, so their shares, and those of the lowest frequencies, depend on the mesh. The four-phonon rates are sampled at random, so the lifetime and share of a mode that is scattered mostly that way can be far off.", "Tunnelling between branches is in the conductivity, and is left out of the shares of the heat and of the medians.", "The grains' walls are taken to scatter every phonon. The values by axis within one grain have the bulk crystal's tunnelling.", "An element's sites are numbered in the order in which the structure lists them.", "Wavevectors q are in the reciprocal axes of the conventional cell.", "The values leave out spin–orbit coupling.", "The remaining notes are on the crystal's structure and ground state.", "Without spin–orbit coupling, a narrow gap in r²SCAN+rVV10 of a compound of Sb, Te, Hg or Tl can be too wide as well as too narrow."], "caution": "The crystal's structure or ground state is in some doubt; see the notes after the results.", "structure": {"cell": {"a": 4.377, "b": 13.178, "c": 6.247}, "sites": [["In", "4d", 0, 0.16, 0], ["Te", "2a", 0, 0, 0.2784], ["Te", "4d", 0, 0.3502, 0.2085]], "relaxed_in": "r²SCAN+rVV10", "starting_structure": "a calculated one from the Materials Project"}, "values": {"conductivity_W_per_m_K": 1.8, "conductivity_by_axis_W_per_m_K": {"a": 2.9, "b": 1.4, "c": 1.2}, "isotopically_pure_conductivity_W_per_m_K": 1.8, "conductivity_in_100_nm_grains_W_per_m_K": 1.4, "conductivity_by_axis_within_one_100_nm_grain_W_per_m_K": {"a": 2.3, "b": 1.0, "c": 0.89}, "frequency_below_which_heat_is_carried_in_100_nm_grains_cm-1": {"50%": 35, "90%": 62}, "percent_of_heat_by_the_lowest_three_branches_in_100_nm_grains": 60, "lattice_thermal_diffusivity_mm2_per_s": 1.6, "isochoric_heat_capacity_MJ_per_m3_K": 1.12, "heat_carriers": {"median_free_path_nm": 18, "median_speed_km_per_s": 1.3, "median_lifetime_ps": 15, "percent_of_heat_capacity_that_carries_half_the_heat": 4.1}, "heat_carriers_along_the_best_direction": {"median_speed_km_per_s": 1.1, "median_lifetime_ps": 13, "percent_of_heat_capacity_that_carries_half_the_heat": 3.5}, "heat_carriers_along_the_worst_direction": {"median_speed_km_per_s": 0.84, "median_lifetime_ps": 17, "percent_of_heat_capacity_that_carries_half_the_heat": 1.2}, "frequency_below_which_heat_is_carried_cm-1": {"50%": 32, "90%": 58}, "percent_of_heat_by_frequency_cm-1": {"0 to 10": 7, "10 to 20": 18, "20 to 30": 19, "30 to 40": 23, "40 to 50": 15, "50 to 60": 9, "60 to 70": 4, "70 to 80": 0, "over 80": 5}, "percent_of_heat_by_branch": {"1": 25, "2": 24, "3": 16, "4": 12, "5": 9, "6": 6, "7 to 15": 7}, "modes_that_carry_the_most_heat": [{"branch": 3, "at": "q = (0, 0, 1/13)", "equivalent_wavevectors": 2, "frequency_cm-1": 10, "speed_km_per_s": 2.4, "lifetime_ps": 96, "percent_of_heat": 1.1}, {"branch": 3, "at": "q = (0, 1/5, 0)", "equivalent_wavevectors": 2, "frequency_cm-1": 15, "speed_km_per_s": 2.9, "lifetime_ps": 48, "percent_of_heat": 1.0}, {"branch": 1, "at": "q = (1/19, 1/5, 1/13)", "equivalent_wavevectors": 8, "frequency_cm-1": 10, "speed_km_per_s": 1.4, "lifetime_ps": 78, "percent_of_heat": 0.9}, {"branch": 2, "at": "q = (1/19, 0, 0)", "equivalent_wavevectors": 2, "frequency_cm-1": 8, "speed_km_per_s": 2.0, "lifetime_ps": 130, "percent_of_heat": 0.9}, {"branch": 1, "at": "q = (0, 0, 1/13)", "equivalent_wavevectors": 2, "frequency_cm-1": 7, "speed_km_per_s": 1.7, "lifetime_ps": 170, "percent_of_heat": 0.9}, {"branch": 3, "at": "q = (1/19, 1/5, 0)", "equivalent_wavevectors": 4, "frequency_cm-1": 16, "speed_km_per_s": 2.5, "lifetime_ps": 37, "percent_of_heat": 0.9}, {"branch": 2, "at": "q = (1/19, 1/5, 1/13)", "equivalent_wavevectors": 8, "frequency_cm-1": 15, "speed_km_per_s": 2.0, "lifetime_ps": 35, "percent_of_heat": 0.9}, {"branch": 3, "at": "q = (1/19, 1/5, 1/13)", "equivalent_wavevectors": 8, "frequency_cm-1": 20, "speed_km_per_s": 2.5, "lifetime_ps": 20, "percent_of_heat": 0.8}], "heat_capacity_weighted_anharmonic_linewidth_percent_of_frequency": 1.9, "cubic_forces_at_classical_thermal_displacements_percent_of_harmonic": 21, "four_phonon_percent_of_heat_carrying_phonons_scattering": 24, "tunnelling_percent_of_conductivity": 3}, "measured": ["Measured on In2Te3 (β, sphalerite, F-43m): thermal conductivity 0.695 W/(m K) (300 K, lattice part).", "Measured on In2Te3 (α, F-43m): thermal conductivity 1.12 W/(m K) (300 K).", "Measured on In2Te3 (defect zinc blende, F-43m): thermal conductivity 0.695 W/(m K) (lattice part).", "Measured on In2Te3 (β, F-43m): thermal conductivity 0.695 W/(m K) (300 K).", "Measured on In2Te3 (α, sphalerite, F-43m): thermal conductivity 1.12 W/(m K) (300 K, lattice part)."], "ground_state": {"method": "r²SCAN+rVV10", "program": "dft", "energy_above_hull_meV_per_atom": 9, "magnetic_order": "none"}, "notes_on_the_results": {"notes": ["The conductivity would be 50% higher without four-phonon scattering, and 5% lower in the relaxation-time approximation. The rise without four-phonon scattering is more than those collisions' share suggests, partly since it rests on modes with little other scattering, which are sampled coarsely.", "Our own correction for the longest sound waves, which phono3py's mesh samples poorly, gives 6% of the conductivity.", "Tunnelling isn't calculated again for the mean values without four-phonon scattering, with one isotope of each element and in grains, but is held at 0.05 W/(m K).", "By the fitted force constants, the lowest optical mode at Γ is 26 cm⁻¹, moving the atoms mostly along a, with 88% of its kinetic energy on Te (79% on Te1) and 12% on In; and the lowest mode of the waves that double the cell, at q = (0, 1/2, 1/2), is 18 cm⁻¹, moving the atoms mostly along a, with 89% of its kinetic energy on Te (81% on Te1) and 11% on In. Under 40 cm⁻¹ the fit can be off by tens of cm⁻¹, and can hide a weak instability.", "A separate calculation of its harmonic spectrum, by frozen waves, found no imaginary mode at its own wavevectors.", "The remaining notes are on the crystal's structure and ground state.", "The crystal lies 9 meV per atom above another structure of this formula, one from our own calculations in space group Cc."]}, "run_times": {"this_property": ["Drawing of randomly displaced supercells: 1 s on 4 vCPUs (AMD EPYC).", "r²SCAN+rVV10 single point, 132 runs: from 8 s (30 atoms, 6 k-points) to 22 s (30 atoms, 8 k-points) on 16 vCPUs (AMD EPYC), summing to 28 min.", "r²SCAN+rVV10 single point, 90 runs: from 20 s (20 atoms, 9 k-points) to 42 s (25 atoms, 2×2×2 k-mesh) on 4 vCPUs (AMD EPYC), summing to 42 min.", "r²SCAN DFPT permittivity and Born charges with their ground state (5 atoms, 192 k-points, further k-points of its own for the field's response): 52 s on 16 vCPUs (AMD EPYC).", "phono3py and FourPhonon, phonon Boltzmann transport with three-phonon scattering and randomly sampled four-phonon processes, after a fit of force constants to given forces (5 atoms, 2,470 three-phonon q-points): 5.0 min on 16 vCPUs (AMD EPYC).", "Together these used 12 vCPU-hours."]}}